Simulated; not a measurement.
{"formula": "NpO2Br", "space_group": "P2_1/m", "property": "altermagnetism and spin splitting", "method": {"name": "r²SCAN+rVV10", "program": "dft", "known_error": "Its classing of a given order agreed with a second analysis for all 137 antiferromagnets in our tests, so it is as sure as the calculated order and structure."}, "notes": ["These values belong to the calculated collinear order, which may well not be the real one, and another order would have others.", "In the calculated order, spins are opposed in half of the Np–Np pairs at 3.73 Å and in all at 3.95 Å. The real crystal's pattern can be another.", "The values leave out spin–orbit coupling.", "The remaining notes are on the crystal's structure and ground state.", "A partly filled 5f shell has several states in r²SCAN, and a calculation can end in one that is up to 0.1 eV per atom above the lowest, with another gap and another ranking of the magnetic orders. An order of the 5f electrons can distort a crystal far more here than it really does: in our tests it strained a cubic one by 3.5%.", "The moments on neptunium are the spins alone, without the orbital moment, which opposes the spin and is usually as large or larger. The real moments on neptunium, and their order, may be quite different, or they may vanish.", "r²SCAN puts the filled 5f levels of neptunium too high and the empty ones too low, so the real gap may be much wider than r²SCAN's, as it was by 1.5 to 2 eV in our tests of three dioxides.", "With spin–orbit coupling a gap in r²SCAN+rVV10 is usually too narrow, so it needn't be nearer the real one than the gap without.", "r²SCAN+rVV10 can choose the wrong magnetic order, or give one to a crystal that really has none."], "structure": {"cell": {"a": 4.085, "b": 3.947, "c": 10.267, "beta": 101.03}, "sites": [["Np", "2e", 0.0485, 0.25, 0.1566], ["O", "2e", 0.0005, 0.25, 0.9271], ["O", "2e", 0.5545, 0.25, 0.1582], ["Br", "2e", 0.81, 0.25, 0.629]], "relaxed_in": "r²SCAN+rVV10", "starting_structure": "a guess, made by putting other elements into another crystal's structure, and relaxing or resizing it with learned potentials"}, "values": {"is_altermagnet": false, "largest_spin_moment_within_a_sphere_μB": 1.76}, "ground_state": {"method": "r²SCAN+rVV10", "program": "dft", "energy_above_hull_meV_per_atom": 60, "magnetic_order": "antiferromagnetic"}, "notes_on_the_results": {"notes": ["It isn't an altermagnet, since a translation takes one spin's atoms to the other's, which makes the two spins' bands the same at every k-point. None of the orders that were searched is one.", "The remaining notes are on the crystal's structure and ground state.", "The crystal's relaxation began in space group Cmcm with 8 atoms in the primitive cell, and didn't keep that symmetry."]}}